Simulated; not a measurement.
{"series": "Ions by the loss of H from RuH2X, in the gas", "what_changes": "the ligand X", "about": "These values are gathered from the members' own records, and the series may have further members that aren't given here. A pair of members is compared in the methods that have both. The methods disagree on it if two put it in opposite orders, each by more than any stated margin, and it's otherwise too close to tell if one is within that margin. Signs are counted likewise. A percentage is null where the mean size is within the margin. Agreement between methods doesn't show that they're right.", "quantities": [{"quantity": "the threshold at 0 K of dissociative attachment, with the electron on what is lost, in eV", "methods_and_checks": ["A threshold is the least energy that an electron has to bring for the parts at rest, with no barrier or resonance calculated, and a negative one means that the step gives out energy. Single points in PySCF, in a triple-zeta basis with diffuse functions (quadruple zeta for CCSD(T)), on ωB97X-D3(BJ) structures, with a shared spin–orbit shift and, unless the value is vertical, zero-point energy. A member may never have been made. Each ion has the lowest form that any start reached. Other isomers weren't searched for, and may lie lower. Thresholds of attachment aren't checked against measurements."], "members": [{"member": "e⁻ + RuH3 → RuH2 + H⁻ (X = H)", "ωB97M-V": 1.74, "PBE0-D3(BJ)": 1.84, "r²SCAN-D4": 1.95, "B2GP-PLYP-D3(BJ)": 1.95, "CCSD(T)": 1.85}, {"member": "e⁻ + RuH2F → RuHF + H⁻ (X = F)", "note": "The methods disagree on the spin of RuH2F: in CCSD(T) the quartet, at the anion's structure, is 0.06 eV below the relaxed doublet that is given, in electronic energy. One start of RuH2F rearranged or fell apart, and ended 0.3 eV lower in the search's def2-SVP. The values are for the intact form. The triplet of RuHF lies too close to its quintet to be sure of its spin.", "ωB97M-V": 1.69, "PBE0-D3(BJ)": 1.68, "r²SCAN-D4": 1.79, "B2GP-PLYP-D3(BJ)": 1.75, "CCSD(T)": 1.57}, {"member": "e⁻ + RuH2Cl → RuHCl + H⁻ (X = Cl)", "note": "The methods disagree on the spin of RuHCl: the triplet is lower in ωB97M-V, by up to 0.05 eV. The relaxed RuHCl is taken as the quintet in every method. One start of RuH2Cl rearranged or fell apart, and ended 0.3 eV lower in the search's def2-SVP. The values are for the intact form.", "ωB97M-V": 1.8, "PBE0-D3(BJ)": 1.82, "r²SCAN-D4": 1.9, "B2GP-PLYP-D3(BJ)": 1.99, "CCSD(T)": 1.77}], "agreement": {"margin": 0.05, "all methods": {"on_each_member's_sign": {"agree": 3, "disagree": 0}, "on_each_pair's_order": {"agree": 1, "disagree": 1, "too_close_to_tell": 1}}, "PBE0-D3(BJ) against ωB97M-V": {"on_each_member's_sign": {"agree": 3, "disagree": 0}, "on_each_pair's_order": {"agree": 1, "disagree": 0, "too_close_to_tell": 2}, "mean_difference": 0.0367, "mean_absolute_difference_as_percent_of_the_mean_size": 2.5, "mean_absolute_difference_in_changes_between_members_as_percent_of_their_mean_size": 100.0}, "r²SCAN-D4 against ωB97M-V": {"on_each_member's_sign": {"agree": 3, "disagree": 0}, "on_each_pair's_order": {"agree": 1, "disagree": 0, "too_close_to_tell": 2}, "mean_difference": 0.137, "mean_absolute_difference_as_percent_of_the_mean_size": 7.8, "mean_absolute_difference_in_changes_between_members_as_percent_of_their_mean_size": 100.0}, "B2GP-PLYP-D3(BJ) against ωB97M-V": {"on_each_member's_sign": {"agree": 3, "disagree": 0}, "on_each_pair's_order": {"agree": 1, "disagree": 0, "too_close_to_tell": 2}, "mean_difference": 0.153, "mean_absolute_difference_as_percent_of_the_mean_size": 8.8, "mean_absolute_difference_in_changes_between_members_as_percent_of_their_mean_size": 136.4}, "CCSD(T) against ωB97M-V": {"on_each_member's_sign": {"agree": 3, "disagree": 0}, "on_each_pair's_order": {"agree": 1, "disagree": 1, "too_close_to_tell": 1}, "mean_difference": -0.0133, "mean_absolute_difference_as_percent_of_the_mean_size": 5.0, "mean_absolute_difference_in_changes_between_members_as_percent_of_their_mean_size": 209.1}}}, {"quantity": "the threshold at 0 K of dissociative ionisation, in eV", "methods_and_checks": ["A threshold is the least energy that an electron has to bring for the parts at rest, with no barrier or resonance calculated, and a negative one means that the step gives out energy. Single points in PySCF, in a triple-zeta basis with diffuse functions (quadruple zeta for CCSD(T)), on ωB97X-D3(BJ) structures, with a shared spin–orbit shift and, unless the value is vertical, zero-point energy. A member may never have been made. Each ion has the lowest form that any start reached. Other isomers weren't searched for, and may lie lower. The check that follows covers only the members that are marked as within it. On 16 measured thresholds of dissociative ionisation (of halomethanes, three hydrides and three carbonyls), ωB97M-V is off by a mean of 0.25 eV (2.1%), which passes the limit of 3% that was set beforehand, as do its trends."], "members": [{"member": "e⁻ + RuH3 → RuH2⁺ (rearranged) + H + 2 e⁻ (X = H)", "note": "RuH2⁺ has 1 new H–H contact at a bonding distance (0.82 Å). So this value isn't comparable with an intact ion's.", "ωB97M-V": 9.82, "PBE0-D3(BJ)": 9.87, "r²SCAN-D4": 10.31, "B2GP-PLYP-D3(BJ)": 9.8, "CCSD(T)": 9.99}, {"member": "e⁻ + RuH2F → RuHF⁺ + H + 2 e⁻ (X = F)", "note": "The methods disagree on the spin of RuH2F: in CCSD(T) the quartet, at the anion's structure, is 0.06 eV below the relaxed doublet that is given, in electronic energy. One start of RuH2F rearranged or fell apart, and ended 0.3 eV lower in the search's def2-SVP. The values are for the intact form.", "ωB97M-V": 11.34, "PBE0-D3(BJ)": 11.17, "r²SCAN-D4": 11.29, "B2GP-PLYP-D3(BJ)": 11.2, "CCSD(T)": 11.27}, {"member": "e⁻ + RuH2Cl → RuHCl⁺ + H + 2 e⁻ (X = Cl)", "note": "One start of RuH2Cl rearranged or fell apart, and ended 0.3 eV lower in the search's def2-SVP. The values are for the intact form.", "ωB97M-V": 11.04, "PBE0-D3(BJ)": 10.84, "r²SCAN-D4": 10.94, "B2GP-PLYP-D3(BJ)": 10.93, "CCSD(T)": 10.99}], "agreement": {"margin": 0.05, "all methods": {"on_each_member's_sign": {"agree": 3, "disagree": 0}, "on_each_pair's_order": {"agree": 3, "disagree": 0}}, "PBE0-D3(BJ) against ωB97M-V": {"on_each_member's_sign": {"agree": 3, "disagree": 0}, "on_each_pair's_order": {"agree": 3, "disagree": 0}, "mean_difference": -0.107, "mean_absolute_difference_as_percent_of_the_mean_size": 1.3, "mean_absolute_difference_in_changes_between_members_as_percent_of_their_mean_size": 16.4}, "r²SCAN-D4 against ωB97M-V": {"on_each_member's_sign": {"agree": 3, "disagree": 0}, "on_each_pair's_order": {"agree": 3, "disagree": 0}, "mean_difference": 0.113, "mean_absolute_difference_as_percent_of_the_mean_size": 2.0, "mean_absolute_difference_in_changes_between_members_as_percent_of_their_mean_size": 38.8}, "B2GP-PLYP-D3(BJ) against ωB97M-V": {"on_each_member's_sign": {"agree": 3, "disagree": 0}, "on_each_pair's_order": {"agree": 3, "disagree": 0}, "mean_difference": -0.09, "mean_absolute_difference_as_percent_of_the_mean_size": 0.8, "mean_absolute_difference_in_changes_between_members_as_percent_of_their_mean_size": 7.9}, "CCSD(T) against ωB97M-V": {"on_each_member's_sign": {"agree": 3, "disagree": 0}, "on_each_pair's_order": {"agree": 3, "disagree": 0}, "mean_difference": 0.0167, "mean_absolute_difference_as_percent_of_the_mean_size": 0.9, "mean_absolute_difference_in_changes_between_members_as_percent_of_their_mean_size": 15.8}}}, {"quantity": "the threshold at 0 K of dissociative attachment, with the electron on what remains, in eV", "methods_and_checks": ["A threshold is the least energy that an electron has to bring for the parts at rest, with no barrier or resonance calculated, and a negative one means that the step gives out energy. Single points in PySCF, in a triple-zeta basis with diffuse functions (quadruple zeta for CCSD(T)), on ωB97X-D3(BJ) structures, with a shared spin–orbit shift and, unless the value is vertical, zero-point energy. A member may never have been made. Each ion has the lowest form that any start reached. Other isomers weren't searched for, and may lie lower. Thresholds of attachment aren't checked against measurements."], "members": [{"member": "e⁻ + RuH3 → RuH2⁻ + H (X = H)", "ωB97M-V": 1.45, "PBE0-D3(BJ)": 1.55, "r²SCAN-D4": 1.77, "B2GP-PLYP-D3(BJ)": 1.47, "CCSD(T)": 1.5}, {"member": "e⁻ + RuH2F → RuHF⁻ + H (X = F)", "note": "The methods disagree on the spin of RuH2F: in CCSD(T) the quartet, at the anion's structure, is 0.06 eV below the relaxed doublet that is given, in electronic energy. One start of RuH2F rearranged or fell apart, and ended 0.3 eV lower in the search's def2-SVP. The values are for the intact form.", "ωB97M-V": 0.48, "PBE0-D3(BJ)": 0.51, "r²SCAN-D4": 0.69, "B2GP-PLYP-D3(BJ)": 0.33, "CCSD(T)": 0.38}, {"member": "e⁻ + RuH2Cl → RuHCl⁻ + H (X = Cl)", "note": "One start of RuH2Cl rearranged or fell apart, and ended 0.3 eV lower in the search's def2-SVP. The values are for the intact form.", "ωB97M-V": 0.21, "PBE0-D3(BJ)": 0.3, "r²SCAN-D4": 0.49, "B2GP-PLYP-D3(BJ)": 0.2, "CCSD(T)": 0.22}], "agreement": {"margin": 0.05, "all methods": {"on_each_member's_sign": {"agree": 3, "disagree": 0}, "on_each_pair's_order": {"agree": 3, "disagree": 0}}, "PBE0-D3(BJ) against ωB97M-V": {"on_each_member's_sign": {"agree": 3, "disagree": 0}, "on_each_pair's_order": {"agree": 3, "disagree": 0}, "mean_difference": 0.0733, "mean_absolute_difference_as_percent_of_the_mean_size": 10.3, "mean_absolute_difference_in_changes_between_members_as_percent_of_their_mean_size": 5.6}, "r²SCAN-D4 against ωB97M-V": {"on_each_member's_sign": {"agree": 3, "disagree": 0}, "on_each_pair's_order": {"agree": 3, "disagree": 0}, "mean_difference": 0.27, "mean_absolute_difference_as_percent_of_the_mean_size": 37.9, "mean_absolute_difference_in_changes_between_members_as_percent_of_their_mean_size": 8.9}, "B2GP-PLYP-D3(BJ) against ωB97M-V": {"on_each_member's_sign": {"agree": 3, "disagree": 0}, "on_each_pair's_order": {"agree": 3, "disagree": 0}, "mean_difference": -0.0467, "mean_absolute_difference_as_percent_of_the_mean_size": 8.4, "mean_absolute_difference_in_changes_between_members_as_percent_of_their_mean_size": 13.7}, "CCSD(T) against ωB97M-V": {"on_each_member's_sign": {"agree": 3, "disagree": 0}, "on_each_pair's_order": {"agree": 3, "disagree": 0}, "mean_difference": -0.0133, "mean_absolute_difference_as_percent_of_the_mean_size": 7.5, "mean_absolute_difference_in_changes_between_members_as_percent_of_their_mean_size": 12.1}}}]}